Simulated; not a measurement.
{"series": "The ions of ZrOIₙ, in the gas", "what_changes": "the number of I ligands, n", "about": "These values are gathered from the members' own records, and the series may have further members that aren't given here. A pair of members is compared in the methods that have both. The methods disagree on it if two put it in opposite orders, each by more than any stated margin, and it's otherwise too close to tell if one is within that margin. Signs are counted likewise. A percentage is null where the mean size is within the margin. Agreement between methods doesn't show that they're right.", "quantities": [{"quantity": "the vertical ionisation energy, in eV", "methods_and_checks": ["Single points in PySCF, in a triple-zeta basis with diffuse functions (quadruple zeta for CCSD(T)), on ωB97X-D3(BJ) structures, with a shared spin–orbit shift and, unless the value is vertical, zero-point energy. A member may never have been made. The check that follows covers only the members that are marked as within it. On 24 measured vertical ionisation energies of transition metals' compounds (d⁰ and d¹⁰ halides and oxides, metallocenes and two carbonyls), ωB97M-V is off by a mean of 0.22 eV (2.3%), which passes the limit of 5% that was set beforehand, as do its trends."], "members": [{"member": "ZrO", "note": "The methods disagree on the spin of ZrO: the triplet is lower in PBE0-D3(BJ) and r²SCAN-D4, by up to 0.09 eV. The relaxed ZrO is taken as the singlet in every method. The lowest state of ZrO⁺ at the neutral's structure differs from the neutral's by more than one electron's orbital, so a spectrum's first strong band may be another's. Its own record has more doubts.", "ωB97M-V": 6.7, "PBE0-D3(BJ)": 6.73, "r²SCAN-D4": 6.78, "B2GP-PLYP-D3(BJ)": 6.75, "CCSD(T)": 6.88}, {"member": "ZrOI", "ωB97M-V": 7.11, "PBE0-D3(BJ)": 7.12, "r²SCAN-D4": 7.1, "B2GP-PLYP-D3(BJ)": 6.98, "CCSD(T)": 7.01}, {"member": "ZrOI2", "ωB97M-V": 9.9, "PBE0-D3(BJ)": 9.53, "r²SCAN-D4": 9.36, "B2GP-PLYP-D3(BJ)": 9.78, "CCSD(T)": 9.84}], "agreement": {"margin": 0.05, "all methods": {"on_each_member's_sign": {"agree": 3, "disagree": 0}, "on_each_pair's_order": {"agree": 3, "disagree": 0}}, "PBE0-D3(BJ) against ωB97M-V": {"on_each_member's_sign": {"agree": 3, "disagree": 0}, "on_each_pair's_order": {"agree": 3, "disagree": 0}, "mean_difference": -0.11, "mean_absolute_difference_as_percent_of_the_mean_size": 1.7, "mean_absolute_difference_in_changes_between_members_as_percent_of_their_mean_size": 12.5}, "r²SCAN-D4 against ωB97M-V": {"on_each_member's_sign": {"agree": 3, "disagree": 0}, "on_each_pair's_order": {"agree": 3, "disagree": 0}, "mean_difference": -0.157, "mean_absolute_difference_as_percent_of_the_mean_size": 2.7, "mean_absolute_difference_in_changes_between_members_as_percent_of_their_mean_size": 19.4}, "B2GP-PLYP-D3(BJ) against ωB97M-V": {"on_each_member's_sign": {"agree": 3, "disagree": 0}, "on_each_pair's_order": {"agree": 3, "disagree": 0}, "mean_difference": -0.0667, "mean_absolute_difference_as_percent_of_the_mean_size": 1.3, "mean_absolute_difference_in_changes_between_members_as_percent_of_their_mean_size": 5.6}, "CCSD(T) against ωB97M-V": {"on_each_member's_sign": {"agree": 3, "disagree": 0}, "on_each_pair's_order": {"agree": 3, "disagree": 0}, "mean_difference": 0.00667, "mean_absolute_difference_as_percent_of_the_mean_size": 1.4, "mean_absolute_difference_in_changes_between_members_as_percent_of_their_mean_size": 8.8}}}, {"quantity": "the adiabatic ionisation energy, in eV", "methods_and_checks": ["Single points in PySCF, in a triple-zeta basis with diffuse functions (quadruple zeta for CCSD(T)), on ωB97X-D3(BJ) structures, with a shared spin–orbit shift and, unless the value is vertical, zero-point energy. A member may never have been made. Each ion has the lowest form that any start reached. Other isomers weren't searched for, and may lie lower. The check that follows covers only the members that are marked as within it. On 23 measured adiabatic ionisation energies of transition metals' compounds (small oxides, carbonyls, Cp compounds and three monofluorides), ωB97M-V is off by a mean of 0.22 eV (2.9%), which passes the limit of 5% that was set beforehand, as do its trends."], "members": [{"member": "ZrO", "note": "It's within the check. The methods disagree on the spin of ZrO: the triplet is lower in PBE0-D3(BJ) and r²SCAN-D4, by up to 0.09 eV. The relaxed ZrO is taken as the singlet in every method. In ωB97M-V, ZrO is a mixture of spins (⟨S²⟩ is 0.49, against 0.00 for a pure singlet), and no energy is corrected for that.", "ωB97M-V": 6.68, "PBE0-D3(BJ)": 6.71, "r²SCAN-D4": 6.77, "B2GP-PLYP-D3(BJ)": 6.76, "CCSD(T)": 6.89}, {"member": "ZrOI", "ωB97M-V": 7.06, "PBE0-D3(BJ)": 7.07, "r²SCAN-D4": 7.08, "B2GP-PLYP-D3(BJ)": 6.99, "CCSD(T)": 7.03}, {"member": "ZrOI2", "ωB97M-V": 9.22, "PBE0-D3(BJ)": 9.06, "r²SCAN-D4": 9.05, "B2GP-PLYP-D3(BJ)": 9.11, "CCSD(T)": 9.25}], "agreement": {"margin": 0.05, "all methods": {"on_each_member's_sign": {"agree": 3, "disagree": 0}, "on_each_pair's_order": {"agree": 3, "disagree": 0}}, "PBE0-D3(BJ) against ωB97M-V": {"on_each_member's_sign": {"agree": 3, "disagree": 0}, "on_each_pair's_order": {"agree": 3, "disagree": 0}, "mean_difference": -0.04, "mean_absolute_difference_as_percent_of_the_mean_size": 0.9, "mean_absolute_difference_in_changes_between_members_as_percent_of_their_mean_size": 7.5}, "r²SCAN-D4 against ωB97M-V": {"on_each_member's_sign": {"agree": 3, "disagree": 0}, "on_each_pair's_order": {"agree": 3, "disagree": 0}, "mean_difference": -0.02, "mean_absolute_difference_as_percent_of_the_mean_size": 1.2, "mean_absolute_difference_in_changes_between_members_as_percent_of_their_mean_size": 10.2}, "B2GP-PLYP-D3(BJ) against ωB97M-V": {"on_each_member's_sign": {"agree": 3, "disagree": 0}, "on_each_pair's_order": {"agree": 3, "disagree": 0}, "mean_difference": -0.0333, "mean_absolute_difference_as_percent_of_the_mean_size": 1.1, "mean_absolute_difference_in_changes_between_members_as_percent_of_their_mean_size": 7.5}, "CCSD(T) against ωB97M-V": {"on_each_member's_sign": {"agree": 3, "disagree": 0}, "on_each_pair's_order": {"agree": 3, "disagree": 0}, "mean_difference": 0.07, "mean_absolute_difference_as_percent_of_the_mean_size": 1.2, "mean_absolute_difference_in_changes_between_members_as_percent_of_their_mean_size": 9.4}}}, {"quantity": "the adiabatic electron affinity, in eV", "methods_and_checks": ["Single points in PySCF, in a triple-zeta basis with diffuse functions (quadruple zeta for CCSD(T)), on ωB97X-D3(BJ) structures, with a shared spin–orbit shift and, unless the value is vertical, zero-point energy. A member may never have been made. Each ion has the lowest form that any start reached. Other isomers weren't searched for, and may lie lower. The check that follows covers only the members that are marked as within it. On 36 measured adiabatic electron affinities of transition metals' compounds (mostly oxides and carbonyls, with only two halides), ωB97M-V is off by a mean of 0.20 eV (9.8%), which passes the limit of 12% that was set beforehand, as do its trends."], "members": [{"member": "ZrO", "note": "It's within the check. The methods disagree on the spin of ZrO: the triplet is lower in PBE0-D3(BJ) and r²SCAN-D4, by up to 0.09 eV. The relaxed ZrO is taken as the singlet in every method. In ωB97M-V, ZrO is a mixture of spins (⟨S²⟩ is 0.49, against 0.00 for a pure singlet), and no energy is corrected for that.", "ωB97M-V": 1.12, "PBE0-D3(BJ)": 1.13, "r²SCAN-D4": 1.08, "B2GP-PLYP-D3(BJ)": 1.08, "CCSD(T)": 1.2}, {"member": "ZrOI", "note": "In ωB97M-V, ZrOI⁻ is a mixture of spins (⟨S²⟩ is 0.42, against 0.00 for a pure singlet), and no energy is corrected for that.", "ωB97M-V": 1.62, "PBE0-D3(BJ)": 1.56, "r²SCAN-D4": 1.54, "B2GP-PLYP-D3(BJ)": 1.54, "CCSD(T)": 1.77}, {"member": "ZrOI2", "ωB97M-V": 2.3, "PBE0-D3(BJ)": 2.29, "r²SCAN-D4": 2.34, "B2GP-PLYP-D3(BJ)": 2.22, "CCSD(T)": 2.3}], "agreement": {"margin": 0.05, "all methods": {"on_each_member's_sign": {"agree": 3, "disagree": 0}, "on_each_pair's_order": {"agree": 3, "disagree": 0}}, "PBE0-D3(BJ) against ωB97M-V": {"on_each_member's_sign": {"agree": 3, "disagree": 0}, "on_each_pair's_order": {"agree": 3, "disagree": 0}, "mean_difference": -0.02, "mean_absolute_difference_as_percent_of_the_mean_size": 1.6, "mean_absolute_difference_in_changes_between_members_as_percent_of_their_mean_size": 5.9}, "r²SCAN-D4 against ωB97M-V": {"on_each_member's_sign": {"agree": 3, "disagree": 0}, "on_each_pair's_order": {"agree": 3, "disagree": 0}, "mean_difference": -0.0267, "mean_absolute_difference_as_percent_of_the_mean_size": 3.2, "mean_absolute_difference_in_changes_between_members_as_percent_of_their_mean_size": 10.2}, "B2GP-PLYP-D3(BJ) against ωB97M-V": {"on_each_member's_sign": {"agree": 3, "disagree": 0}, "on_each_pair's_order": {"agree": 3, "disagree": 0}, "mean_difference": -0.0667, "mean_absolute_difference_as_percent_of_the_mean_size": 4.0, "mean_absolute_difference_in_changes_between_members_as_percent_of_their_mean_size": 3.4}, "CCSD(T) against ωB97M-V": {"on_each_member's_sign": {"agree": 3, "disagree": 0}, "on_each_pair's_order": {"agree": 3, "disagree": 0}, "mean_difference": 0.0767, "mean_absolute_difference_as_percent_of_the_mean_size": 4.6, "mean_absolute_difference_in_changes_between_members_as_percent_of_their_mean_size": 12.7}}}, {"quantity": "the peak of the total cross section for ionisation by electrons, in Å²", "methods_and_checks": ["The binary-encounter-Bethe (BEB) model, on PySCF's Hartree–Fock orbitals with its threshold moved to DFT's ionisation energy, or on G₀W₀'s levels from ωB97X-D3(BJ). Both have core potentials beyond Ne. On 1 measured peak cross section of a transition metal's compound, BEB on Hartree–Fock's levels is off by 0.30 Å² (2.0%), but that is too few to judge."], "members": [{"member": "ZrO", "note": "The methods disagree on the spin of ZrO: the triplet is lower in PBE0-D3(BJ) and r²SCAN-D4, by up to 0.09 eV. The relaxed ZrO is taken as the singlet in every method. In ωB97M-V, ZrO is a mixture of spins (⟨S²⟩ is 0.49, against 0.00 for a pure singlet), and no energy is corrected for that.", "BEB on Hartree–Fock's levels": 7.35, "BEB on G₀W₀'s levels": 7.66}, {"member": "ZrOI", "BEB on Hartree–Fock's levels": 11.8, "BEB on G₀W₀'s levels": 12.9}, {"member": "ZrOI2", "BEB on Hartree–Fock's levels": 15.1, "BEB on G₀W₀'s levels": 16.8}], "agreement": {"BEB on G₀W₀'s levels against BEB on Hartree–Fock's levels": {"on_each_member's_sign": {"agree": 3, "disagree": 0}, "on_each_pair's_order": {"agree": 3, "disagree": 0}, "mean_difference": 1.04, "mean_absolute_difference_as_percent_of_the_mean_size": 9.1, "mean_absolute_difference_in_changes_between_members_as_percent_of_their_mean_size": 17.9}}}, {"quantity": "the mean static electronic polarisability, in Å³", "methods_and_checks": ["ωB97M-V without its VV10 term, in PySCF, with all electrons in x2c-TZVPPall and diffuse functions. The polarisability is the electronic part alone, from the dipole in small static fields. The check that follows covers only the members that are marked as within it. On 16 measured polarisabilities (of hydrides, halides, three metallocenes and OsO4), ωB97M-V is off by a mean of 0.31 Å³ (3.6%), which passes the limit of 6% that was set beforehand, as do its trends."], "members": [{"member": "ZrO", "note": "The methods disagree on the spin of ZrO: the triplet is lower in PBE0-D3(BJ) and r²SCAN-D4, by up to 0.09 eV. The relaxed ZrO is taken as the singlet in every method. In ωB97M-V, ZrO is a mixture of spins (⟨S²⟩ is 0.49, against 0.00 for a pure singlet), and no energy is corrected for that.", "ωB97M-V": 14.7}, {"member": "ZrOI", "note": "It has no value, since the dipole didn't change linearly with the field."}, {"member": "ZrOI2", "ωB97M-V": 16.7}]}]}